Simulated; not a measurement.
{"title": "CH₃* → CH₂* + H*, at two bonded surface atoms (In–CH₃ and N–H) on InN(10-10)", "sort": "decomposition of an adsorbed fragment", "process": "epitaxy on InN from the vapour, or its doping, pretreatment or contamination", "equation": "CH₃* → CH₂* + H*", "surface": "InN(10-10): the unreconstructed m-plane. It is clean but for the reacting site. The site is two bonded surface atoms (In and N), of which the first bears CH₃ and the second H. In the equation, * marks a group on the surface.", "series": [{"series": "decomposition of an adsorbed fragment, as the crystal changes (reaction: CH₃* → CH₂* + H*; face: (10-10); cover of the other sites: none; site: two bonded surface atoms; other atom's group: H)", "what_changes": "the crystal", "here": "InN, at two bonded surface atoms (In–CH₃ and N–H)"}, {"series": "decomposition of an adsorbed fragment, as the reaction changes (crystal: InN; face: (10-10); cover of the other sites: none; site: two bonded surface atoms; other atom's group: H)", "what_changes": "the reaction", "here": "CH₃* → CH₂* + H*, at two bonded surface atoms (In–CH₃ and N–H)"}, {"series": "decomposition of an adsorbed fragment, as the face changes (reaction: CH₃* → CH₂* + H*; crystal: InN; cover of the other sites: none; other atom's group: H; at two bonded surface atoms (In–CH₃ and N–H))", "what_changes": "the face", "here": "(10-10)"}], "method": {"slab": "The slab has 6 atomic layers, and was built at the bulk's r²SCAN+rVV10 lattice constants. Its lowest two layers are held, as is the underside's ending of H. The top's reconstruction and cover were chosen, and weren't tested against others. For this record DFT relaxed all but the 48 held atoms of the slab's 117 (In₄₈CH₂₀N₄₈), in a periodic cell of 14.15 by 11.41 Å at 90° (1.61 nm²) that is 25 Å high.", "dft": "Plane-wave PAW DFT in our DFT code, with a cutoff of 510 eV (around which the plane waves fade out), a 2×2 mesh of k-points shifted from Γ by 0.5 and 0.5 of a step, Gaussian smearing of 0.02 eV and a dipole correction. Structures were converged on r²SCAN+rVV10's own forces, to 0.03 eV/Å unless a doubt says otherwise, by our optimiser, in which a learned potential only chooses the next point. Each energy is then a single point with a search for lower electronic states, magnetic ones included. The values in HSE06-D3(BJ), rev-vdW-DF2 and RPBE are such single points on r²SCAN+rVV10's structures, and not those methods' own minima or saddles. RPBE has no dispersion term, so can put a state that dispersion binds, as it does a large adsorbed molecule, far too high.", "search": "Paths were searched with the potential PET-MAD (PET-MAD-S 1.6, learned from r²SCAN without spin), with D3(BJ) added. From 13 choices of reacting atoms it relaxed 100 poses with the bonds half made, tried to climb from 16 of them to saddles, and drove the bonds from 10 other starts, and found 8 paths, repeats included. The choices were of these sorts: the group's H moves to a surface N atom that is three or more bonds from its site, and its C atom bonds to a surface N atom that is bonded to its site; the group's H moves to a surface N atom that is three or more bonds from its site, and its C atom bonds to a surface In atom that is two bonds from its site; the group's H moves to a surface In atom that is two bonds from its site, and its C atom bonds to a surface N atom that is bonded to its site; the group's H moves to a surface In atom that is two bonds from its site, and its C atom bonds to a surface N atom that is three or more bonds from its site; the group's H moves to a surface In atom that is two bonds from its site, and its C atom bonds to a surface In atom that is two bonds from its site; the group's H moves to a surface N atom that is three or more bonds from its site, and its C atom bonds to a surface N atom that is three or more bonds from its site. 2 of the lowest paths were then tried in DFT. The record gives one that runs downhill from the gas if there is one, and otherwise the lowest, preferring those without side reactions. Each saddle has a negative curvature in DFT, and was followed down on both sides. A lower path, or another reaction altogether, may exist.", "zero_point_terms": "They are harmonic, from the vibrations of 13 atoms at and around the reacting bonds, with all the others held. Each is for r²SCAN+rVV10's own states, and needn't suit a method whose value is between others.", "warnings": "The optimiser's points go through the program's interface for dynamics, which can warn of a trajectory's energy whenever the search jumps to an unrelated structure. A real change of electronic state at a given structure shows against its single point, and is then listed as a doubt."}, "known_errors": ["This sort of step missed our check against measurements. Against a barrier that we estimated from the measured lifetime of SiH₃ on Si(001) and an assumed prefactor, with zero-point terms added and the lowest of our mechanisms, r²SCAN+rVV10 was 0.34 eV too low (36% of its size). On the same structures the error was 0.34 eV (37%) in HSE06-D3(BJ), 0.53 eV (56%) in rev-vdW-DF2, 0.40 eV (43%) in RPBE.", "In 94 random steps of this kind, a second search with two to four times the tries found a path more than 0.1 eV lower, or one with no barrier, in 6, where barriers averaged 1.0 eV. Six slower ones hadn't ended, and neither search can find a mechanism that wasn't among its routes.", "On our structures, mostly of non-metals, VASP's single points repeated 133 of r²SCAN+rVV10's barriers to 0.008 eV on average (1% of their mean size), and 159 reaction energies to 0.012 eV (1%). A finer k-mesh moved such values by under 0.01 eV on average (under 1%), and by 0.17 eV at most.", "Energies are electronic ones, extrapolated to no smearing, with no zero-point, thermal or entropy terms and no spin–orbit coupling. They hold for this slab and coverage, and the slab's size wasn't varied for this case."], "doubts": ["Some of these results are doubtful; see the notes after them."], "reacting_bonds": {"site_and_mechanism": "the group's H moves to a surface N atom that is three or more bonds from its site, and its C atom bonds to a surface In atom that is two bonds from its site", "bonds_to_form": ["H115–N14", "C114–In3"], "bonds_to_break": ["C114–H115"]}, "outcome": "Two saddles were found on the path.", "values": [{"quantity": "barrier", "definition": "The energy of saddle 1 less that of the surface before the step. It's the path's largest rise from a minimum to a later saddle.", "eV": {"r²SCAN+rVV10": 1.27, "HSE06-D3(BJ)": 1.4, "rev-vdW-DF2": 1.18, "RPBE": 1.32}, "agreement": "The slab's 3 methods with dispersion span 0.22 eV, or 17% of r²SCAN+rVV10's value.", "zero_point_term_to_add_eV": {"r²SCAN+rVV10": -0.15}}, {"quantity": "reverse barrier", "definition": "The energy of saddle 1 less that of the path's end. It's the largest such rise on the way back from the path's end.", "eV": {"r²SCAN+rVV10": 1.1, "HSE06-D3(BJ)": 1.17, "rev-vdW-DF2": 1.03, "RPBE": 1.08}, "agreement": "The slab's 3 methods with dispersion span 0.14 eV, or 13% of r²SCAN+rVV10's value.", "zero_point_term_to_add_eV": {"r²SCAN+rVV10": -0.15}}, {"quantity": "reaction energy", "definition": "The energy of the path's end less that of the surface before the step. It's negative where the step releases energy. The product is the minimum in which this path ends, and may not be the lowest.", "eV": {"r²SCAN+rVV10": 0.17, "HSE06-D3(BJ)": 0.23, "rev-vdW-DF2": 0.16, "RPBE": 0.25}, "agreement": "The slab's 3 methods with dispersion agree on the sign, and span 0.07 eV, or 41% of r²SCAN+rVV10's value. RPBE, without dispersion, has the same sign as r²SCAN+rVV10.", "zero_point_term_to_add_eV": {"r²SCAN+rVV10": 0.0}}, {"quantity": "reaction energy to the lowest product found", "definition": "The same equation's energy, to the lowest product of a separate search over sites and conformers, which a learned potential proposed and DFT relaxed. No path to that product was calculated. This case's series take this value. Its route or site, before it relaxed: the group's H moves to a surface N atom that is three or more bonds from its site, and its C atom bonds to a surface N atom that is three or more bonds from its site. In it N13 is bonded to H117, In18, In17 and In9; N14 is bonded to C114, In18, In19 and In10; C114 is bonded to H115, H116, N14 and In2; H117 is bonded to N13. It has unpaired, opposed spins, unlike the path's end.", "eV": {"r²SCAN+rVV10": -0.75, "HSE06-D3(BJ)": -0.66, "rev-vdW-DF2": -0.98, "RPBE": -0.74}, "agreement": "The slab's 3 methods with dispersion agree on the sign, and span 0.32 eV, or 43% of r²SCAN+rVV10's value. RPBE, without dispersion, has the same sign as r²SCAN+rVV10."}], "rate_constants": {"about": "log₁₀ of rates in s⁻¹ over one saddle at one site, by harmonic transition-state theory. Each takes its method's energies, and r²SCAN+rVV10's quantum vibrations of the atoms that the zero-point terms cover, with those under 50 cm⁻¹ raised to that. The spread is that of the methods with dispersion. It isn't the whole error, since tunnelling, other paths, anharmonic motion and the other atoms' entropy are left out. None is given where a barrier is too low for the theory, or from a molecule that the method binds by under 3kT. They haven't been checked against measurements, and aren't rates of growth or etching.", "tables": [{"of": "From the surface before the step over saddle 1.", "rates": [{"celsius": 400, "log10_per_second": {"r²SCAN+rVV10": 3.8, "HSE06-D3(BJ)": 2.8, "rev-vdW-DF2": 4.5, "RPBE": 3.4}, "spread_in_decades": 1.7}, {"celsius": 550, "log10_per_second": {"r²SCAN+rVV10": 5.4, "HSE06-D3(BJ)": 4.6, "rev-vdW-DF2": 5.9, "RPBE": 5.1}, "spread_in_decades": 1.3}, {"celsius": 700, "log10_per_second": {"r²SCAN+rVV10": 6.5, "HSE06-D3(BJ)": 5.8, "rev-vdW-DF2": 6.9, "RPBE": 6.2}, "spread_in_decades": 1.1}]}, {"of": "Backwards from the path's end over saddle 1.", "rates": [{"celsius": 400, "log10_per_second": {"r²SCAN+rVV10": 6.2, "HSE06-D3(BJ)": 5.6, "rev-vdW-DF2": 6.7, "RPBE": 6.3}, "spread_in_decades": 1.1}, {"celsius": 550, "log10_per_second": {"r²SCAN+rVV10": 7.6, "HSE06-D3(BJ)": 7.1, "rev-vdW-DF2": 8.0, "RPBE": 7.7}, "spread_in_decades": 0.9}, {"celsius": 700, "log10_per_second": {"r²SCAN+rVV10": 8.5, "HSE06-D3(BJ)": 8.1, "rev-vdW-DF2": 8.9, "RPBE": 8.6}, "spread_in_decades": 0.8}]}]}, "notes": ["HSE06-D3(BJ)'s values are less sure, since the program warned of saddle 2 (gap may close)."], "states": {"about": "All of these are r²SCAN+rVV10's, unless a key names another method. An atom's number is its place in the cell, and a bonded neighbour is any atom within about 1.3 times the sum of the covalent radii, which at a saddle can be a mere contact. Energies count from the surface before the step, with any arriving gas far away. An imaginary wavenumber is from DFT's curvature along a direction that the optimiser's model gave, so its size is a lower limit. Stiff vibrations are the harmonic ones above 1300 cm⁻¹, of the atoms around the reacting bonds alone. Atoms' moments are Hirshfeld's. A slab's gap and edges are those of the whole thin slab at its k-points, surface states and underside included, so they aren't the material's own. Those points omit Γ, so they can overstate even the slab's gap, and serve only to compare states. The dipole is the whole cell's, and is positive where its positive end is on top.", "in_order": [{"state": "the surface before the step", "is": "a minimum", "energy_eV": 0.0, "lengths_Å": {"H115–N14": 3.41, "C114–In3": 4.4, "C114–H115": 1.09}, "stiff_vibrations_per_cm": [1445, 1448, 3032, 3122, 3127], "bonded_neighbours_Å": {"In3": "N7 2.05, N23 2.11, N24 2.12", "N14": "In10 2.03, In18 2.11, In19 2.11", "C114": "H116 1.09, H117 1.09, H115 1.09, In2 2.16", "H115": "C114 1.09"}, "bader_charges_e": {"In3": 1.42, "N14": -1.44, "C114": -0.37, "H115": 0.0}, "gap_eV": {"r²SCAN+rVV10": 1.22, "HSE06-D3(BJ)": 1.84}, "band_edges_from_the_vacuum_eV": {"r²SCAN+rVV10": {"highest_filled": -5.35, "lowest_empty": -4.13}, "HSE06-D3(BJ)": {"highest_filled": -5.7, "lowest_empty": -3.86}}, "dipole_e_Å": 0.57}, {"state": "the path's start", "is": "a minimum", "energy_eV": 0.0, "lengths_Å": {"H115–N14": 2.95, "C114–In3": 4.4, "C114–H115": 1.09}}, {"state": "saddle 1", "is": "a saddle", "energy_eV": 1.27, "lengths_Å": {"H115–N14": 1.12, "C114–In3": 4.38, "C114–H115": 1.69}, "angles_deg": {"C114–H115–N14": 158, "H115–C114–In3": 93}, "imaginary_wavenumber_per_cm": 445, "stiff_vibrations_per_cm": [1332, 1778, 3046, 3137], "bonded_neighbours_Å": {"In3": "N7 2.05, N23 2.11, N24 2.13", "N14": "H115 1.12, In10 2.08, In18 2.18, In19 2.18", "C114": "H117 1.09, H116 1.09, In2 2.12", "H115": "N14 1.12"}, "bader_charges_e": {"In3": 1.4, "N14": -1.41, "C114": -0.54, "H115": 0.38}, "moments_muB": {"cell": 0.0, "C114": -0.48}, "gap_eV": {"r²SCAN+rVV10": 0.15, "HSE06-D3(BJ)": 0.27}, "dipole_e_Å": 0.78}, {"state": "intermediate 1", "is": "a minimum", "energy_eV": 0.68, "lengths_Å": {"H115–N14": 1.02, "C114–In3": 4.36, "C114–H115": 2.61}}, {"state": "saddle 2", "is": "a saddle", "lengths_Å": {"H115–N14": 1.03, "C114–In3": 3.74, "C114–H115": 2.49}, "angles_deg": {"C114–H115–N14": 135, "H115–C114–In3": 102}, "imaginary_wavenumber_per_cm": 110, "stiff_vibrations_per_cm": [1346, 3059, 3177, 3319], "bonded_neighbours_Å": {"In3": "N7 2.06, N23 2.12, N24 2.15", "N14": "H115 1.03, In10 2.10, In18 2.18, In19 2.19", "C114": "H117 1.09, H116 1.09, In2 2.10", "H115": "N14 1.03"}, "bader_charges_e": {"In3": 1.4, "N14": -1.41, "C114": -0.49, "H115": 0.37}, "moments_muB": {"cell": 0.0, "C114": 0.73, "In10": -0.12}, "gap_eV": {"r²SCAN+rVV10": 0.1, "HSE06-D3(BJ)": 0.2}, "dipole_e_Å": 0.85}, {"state": "the path's end", "is": "a minimum", "energy_eV": 0.17, "lengths_Å": {"H115–N14": 1.02, "C114–In3": 2.25, "C114–H115": 3.4}, "stiff_vibrations_per_cm": [1356, 3042, 3118, 3445], "bonded_neighbours_Å": {"In3": "N7 2.12, N23 2.24, N24 2.27, C114 2.25", "N14": "H115 1.02, In10 2.10, In18 2.19, In19 2.23", "C114": "H117 1.09, H116 1.09, In2 2.22, In3 2.25", "H115": "N14 1.02"}, "bader_charges_e": {"In3": 1.44, "N14": -1.4, "C114": -0.68, "H115": 0.36}, "gap_eV": {"r²SCAN+rVV10": 0.82, "HSE06-D3(BJ)": 1.41}, "dipole_e_Å": 0.7}]}, "structures": {"about": "Positions in Å of the reacting groups and the atoms that hold them, with the vacuum along +z. The slab is periodic in its plane, so two bonded atoms may be printed a cell apart. The minima and saddles are r²SCAN+rVV10's.", "the path's start": "In2 5.31 2.76 14.98; In3 8.82 2.98 14.54; N7 8.84 5.01 14.84; In10 5.31 8.73 14.50; N14 5.31 -0.68 14.79; In18 3.53 0.00 13.87; In19 7.08 0.00 13.87; N23 7.03 2.15 13.79; N24 10.61 2.12 13.78; C114 5.30 2.20 17.07; H115 5.30 1.12 17.14; H116 6.19 2.60 17.57; H117 4.42 2.60 17.57", "saddle 1": "In2 5.31 2.74 15.00; In3 8.83 2.98 14.55; N7 8.84 5.01 14.84; In10 5.31 8.66 14.56; N14 5.31 -0.68 14.82; In18 3.50 0.02 13.84; In19 7.11 0.02 13.84; N23 7.05 2.16 13.77; N24 10.61 2.12 13.79; C114 5.31 1.40 16.64; H115 5.31 -0.03 15.74; H116 6.22 1.32 17.24; H117 4.41 1.32 17.25", "saddle 2": "In2 5.36 2.76 14.95; In3 8.78 2.96 14.66; N7 8.83 5.01 14.86; In10 5.31 8.60 14.57; N14 5.31 -0.71 14.76; In18 3.48 0.03 13.84; In19 7.15 0.02 13.81; N23 7.07 2.15 13.71; N24 10.58 2.12 13.82; C114 5.90 1.84 16.76; H115 5.33 -0.35 15.72; H116 6.78 1.19 16.77; H117 5.52 2.08 17.75", "the path's end": "In2 5.49 2.77 14.97; In3 8.63 2.89 15.02; N7 8.83 4.99 14.83; In10 5.33 8.62 14.44; N14 5.33 -0.72 14.74; In18 3.48 0.04 13.84; In19 7.18 0.05 13.76; N23 7.06 2.15 13.60; N24 10.48 2.15 13.92; C114 7.03 2.39 16.52; H115 5.37 -0.46 15.73; H116 7.07 1.35 16.84; H117 7.00 3.04 17.40"}, "notes_on_the_results": {"doubts": ["A lower electronic state turned up at intermediate 1, and was relaxed there. The path itself was followed in a higher one.", "The single point of saddle 1, whose energy is the one used, lies 0.10 eV below the run that made its structure, so the two are probably in different electronic states.", "The single point of saddle 2, whose energy is the one used, lies 0.45 eV below the run that made its structure, so the two are probably in different electronic states."]}, "run_times": ["relaxations with the learned potential PET-MAD and D3(BJ) (117 atoms): 24 s on 8 vCPUs (AMD EPYC).", "search for the step's paths with the learned potential PET-MAD and D3(BJ) (117 atoms): 2,164 s on 16 vCPUs (Intel Xeon).", "r²SCAN+rVV10 relaxation in our DFT code, with the learned potential PET-MAD choosing the steps, 4 runs (117 atoms): 261 to 1,801 s each on 16 vCPUs (Intel Xeon).", "r²SCAN+rVV10 single point in our DFT code, with a search for lower electronic states, 14 runs (117 atoms): 152 to 930 s each on 16 vCPUs (AMD EPYC, AMD EPYC 9755, Intel Xeon, Intel Xeon 6975P-C).", "r²SCAN+rVV10 search for saddles and their ends in our DFT code, with the learned potential PET-MAD choosing the steps, 2 runs (117 atoms): 5,111 to 16,161 s each on 16 vCPUs (AMD EPYC, Intel Xeon).", "rev-vdW-DF2 single point in our DFT code, with a search for lower electronic states, 2 runs (117 atoms): 316 to 353 s each on 16 vCPUs (Intel Xeon, Intel Xeon 6975P-C).", "RPBE single point in our DFT code, with a search for lower electronic states, 2 runs (117 atoms): 161 to 806 s each on 16 vCPUs (AMD EPYC, Intel Xeon 6975P-C).", "HSE06-D3(BJ) single point in our DFT code, with a search for lower electronic states (117 atoms): 1,108 s on 16 vCPUs (AMD EPYC).", "rev-vdW-DF2 single points on 3 structures in our DFT code, with a search for lower electronic states (117 atoms): 1,243 s on 16 vCPUs (AMD EPYC 9755).", "RPBE single points on 3 structures in our DFT code, with a search for lower electronic states (117 atoms): 949 s on 16 vCPUs (AMD EPYC 9755).", "HSE06-D3(BJ) single points on 3 structures in our DFT code, with a search for lower electronic states (117 atoms): 84 s on one H100.", "r²SCAN+rVV10 force constants by finite differences in our DFT code, 4 runs (117 atoms): 1,192 to 3,037 s each on 16 vCPUs (AMD EPYC, AMD EPYC 9755).", "search for the lowest product with the learned potential PET-MAD and D3(BJ) (117 atoms): 235 s on 16 vCPUs (Intel Xeon).", "HSE06-D3(BJ) single point in our DFT code, with a search for lower electronic states (117 atoms): 38 s on one H100."]}